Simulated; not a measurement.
{"formula": "Sr4Al6MoO16", "space_group": "I-4m2", "property": "Seebeck coefficient against doping and temperature", "of": {"carriers": "electrons"}, "method": {"name": "Boltzmann equation at a constant relaxation time, on HSE06's bands with spin–orbit coupling, as our own script fitted them to its levels and r²SCAN's", "program": "The DFT code and BoltzTraP2 26.3.1", "known_error": "In our only tests with gaps over 1 eV in r²SCAN, on three oxides and TiCoSb, whose gaps reach 2.2 eV, it fell short of all 14 measured coefficients, typically by a third."}, "notes": ["BoltzTraP2 interpolated the bands from 39 k-points that symmetry leaves distinct, and misses further points near the edges by about 1 meV.", "Each mass is that of one parabolic band with as many electrons and the same conductivity or Seebeck coefficient.", "The values without an axis are for grains of all orientations side by side.", "While one sign of carrier conducts, the coefficient depends on how the relaxation time changes with energy, and not on its length. The second set of values has scattering in proportion to the density of states, which in doped crystals missed measurements by more, nearly always falling short, and sometimes had the wrong sign.", "The highest power factor is sought among the dopings of 10¹⁷ to 10²¹ per cm³ that give the coefficient the carriers' own sign, and leave the Fermi level within 0.5 eV of the gap.", "Doping only moves the Fermi level in the static crystal's bands, which is crude at 10²¹ per cm³. Phonon drag and polarons are left out, and whether the crystal can be so doped or so heated isn't calculated.", "The remaining notes are on the crystal's structure and ground state.", "In a wide-gap oxide of Ti, V, Nb, Ta, Mo or W, the gap in r²SCAN is typically 0 to 15% below the measured edge of absorption, by our tests."], "caution": "Some of these results are doubtful; see the notes after them.", "structure": {"cell": {"a": 9.409, "c": 9.595}, "sites": [["Sr", "8g", 0.2416, 0.2416, 0], ["Al", "2a", 0, 0, 0], ["Al", "2b", 0, 0, 0.5], ["Al", "8i", 0.2481, 0, 0.254], ["Mo", "2c", 0, 0.5, 0.25], ["O", "8h", 0.3388, 0.8388, 0.25], ["O", "8i", 0.1536, 0, 0.0988], ["O", "8i", 0.1641, 0, 0.4155], ["O", "8i", 0.347, 0, 0.858]], "relaxed_in": "r²SCAN", "starting_structure": "a calculated one from the Materials Project"}, "values": {"net_doping_per_cm3": [1e+18, 1e+19, 1e+20, 1e+21], "seebeck_coefficient_microvolt_per_K": {"300 K": [-688, -490, -293, -98], "600 K": [-727, -529, -330, -123], "900 K": [-747, -549, -350, -145]}, "seebeck_coefficient_with_scattering_by_density_of_states_microvolt_per_K": {"300 K": [-629, -431, -239, -82], "600 K": [-728, -531, -334, -152], "900 K": [-827, -630, -434, -260]}, "seebeck_coefficient_by_axis_microvolt_per_K": {"a": {"300 K": [-695, -497, -300, -106], "600 K": [-733, -534, -335, -128], "900 K": [-752, -554, -355, -150]}, "c": {"300 K": [-678, -480, -282, -84], "600 K": [-717, -519, -320, -112], "900 K": [-739, -540, -341, -136]}}, "conductivity_over_relaxation_time_1e18_per_ohm_m_s": {"300 K": [0.0045, 0.045, 0.44, 3.4], "600 K": [0.0027, 0.027, 0.26, 2.1], "900 K": [0.0019, 0.019, 0.18, 1.5]}, "conductivity_over_relaxation_time_by_axis_1e18_per_ohm_m_s": {"a": {"300 K": [0.0041, 0.04, 0.4, 3.2], "600 K": [0.0026, 0.026, 0.25, 2.1], "900 K": [0.0018, 0.018, 0.18, 1.5]}, "c": {"300 K": [0.0054, 0.053, 0.52, 3.7], "600 K": [0.003, 0.029, 0.29, 2.2], "900 K": [0.002, 0.02, 0.19, 1.6]}}, "fermi_level_above_the_conduction_band_bottom_eV": {"300 K": [-0.15, -0.09, -0.03, 0.05], "600 K": [-0.36, -0.24, -0.12, 0.02], "900 K": [-0.57, -0.4, -0.22, -0.02]}, "conductivity_mass_in_electron_masses": {"300 K": [6.3, 6.3, 6.5, 8.4], "600 K": [10, 10, 11, 13], "900 K": [15, 15, 15, 18]}, "seebeck_mass_in_electron_masses": {"300 K": [4.5, 4.5, 4.5, 3.5], "600 K": [3.1, 3.1, 3.0, 2.3], "900 K": [2.4, 2.4, 2.3, 1.9]}, "highest_power_factor_over_relaxation_time_1e10_W_per_m_K2_s": {"300 K": 5.0, "600 K": 4.3, "900 K": 3.7}, "doping_at_that_power_factor_per_cm3": {"300 K": 4e+20, "600 K": 4e+20, "900 K": 5e+20}, "seebeck_coefficient_at_that_power_factor_microvolt_per_K": {"300 K": -186, "600 K": -201, "900 K": -201}, "gap_of_these_bands_eV": 5.09}, "ground_state": {"method": "r²SCAN", "program": "dft", "energy_above_hull_meV_per_atom": 9, "magnetic_order": "none"}, "notes_on_the_results": {"notes": ["The electrons are so heavy that they may hop rather than move in bands, which the calculation assumes.", "The bands are r²SCAN's, corrected by a fit to HSE06's own levels at 33 k-points. Near the edges the fit misses a point that is left out of it by about 1 meV, on average.", "The bands have a gap of 5.09 eV, against a gap of 3.93 eV in r²SCAN with spin–orbit coupling.", "Within 0.3 eV of their bottom, the conduction bands have minima at Γ (one valley) and at Γ (one valley, 0.18 eV higher)."]}, "run_times": {"this_property": ["r²SCAN+SOC single point with band energies, 4 runs (27 atoms, 3×3×3 k-mesh): from 16 s (bands at 4 k-points) to 63 s (bands at 41 k-points) on 16 vCPUs (AMD EPYC), summing to 2.2 min.", "Gaussian-process model of a hybrid's correction to the bands, 3 runs: 1 to 2 s each on 4 vCPUs (Intel Xeon), summing to 4 s.", "HSE06+SOC single point with band energies, 2 runs (27 atoms, 2×2×2 k-mesh, light settings): 1.8 min (bands at 11 k-points) and 2.7 min (bands at 18 k-points) on 32 vCPUs (AMD EPYC).", "BoltzTraP2, band interpolation and Boltzmann transport (27 atoms, 32 bands, 39 irreducible k-points): 5 s on 4 vCPUs (Intel Xeon).", "BoltzTraP2, band interpolation and search for valleys (27 atoms, 32 bands, 39 irreducible k-points): 2 s on 4 vCPUs (Intel Xeon).", "Together these used 3.0 vCPU-hours."]}}